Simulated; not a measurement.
{"formula": "Hf3O3N2", "space_group": "Cm", "property": "spontaneous polarisation and its reversal", "method": {"name": "r²SCAN, with a search for a non-polar structure from which the Berry phase could be followed, at 0 K", "program": "The DFT code, with our own scripts for that search", "known_error": "The error of these figures isn't known, since our tests against measurement counted no such run."}, "notes": ["Of six far references that were found, DFT was given only the one that a learned potential, PET-OMat, chose after relaxing each itself. No value here is the potential's.", "References were sought only in the crystal's primitive cell. An antipolar order that needs a larger cell wasn't tried, and could lie far lower, even below the crystal.", "The search can miss a real ferroelectric, as in our tests it did NaNO₂, which reverses by turning its groups.", "The values leave out spin–orbit coupling.", "The remaining notes are on the crystal's structure and ground state.", "The gap in r²SCAN is typically 20 to 30% too narrow, by our tests."], "caution": "Some of these results are doubtful; see the notes after them.", "values": {"spontaneous_polarisation_μC_per_cm2": null, "switching_barrier_upper_bound_meV_per_atom": null, "polar_well_depth_upper_bound_meV_per_atom": null, "ideal_switching_field_upper_bound_MV_per_cm": null}, "structure": {"cell": {"a": 10.465, "b": 4.037, "c": 10.541, "beta": 90.37}, "sites": [["Hf", "2a", 0, 0, 0], ["Hf", "2a", 0.0023, 0, 0.378], ["Hf", "2a", 0.0527, 0, 0.6809], ["Hf", "2a", 0.6686, 0, 0.1891], ["Hf", "2a", 0.7135, 0, 0.5004], ["Hf", "2a", 0.7164, 0, 0.8716], ["O", "2a", 0.1076, 0, 0.1846], ["O", "2a", 0.1689, 0, 0.866], ["O", "2a", 0.8147, 0, 0.3211], ["O", "2a", 0.8191, 0, 0.0563], ["O", "2a", 0.9043, 0, 0.5531], ["O", "2a", 0.9083, 0, 0.8248], ["N", "2a", 0.1591, 0, 0.5114], ["N", "2a", 0.5565, 0, 0.3553], ["N", "2a", 0.5621, 0, 0.0102], ["N", "2a", 0.6225, 0, 0.6931]], "relaxed_in": "r²SCAN", "starting_structure": "a calculated one from the Alexandria database"}, "ground_state": {"method": "r²SCAN", "program": "dft", "energy_above_hull_meV_per_atom": 20, "magnetic_order": "none"}, "notes_on_the_results": {"notes": ["This run failed a check, so its figures are only in these notes, as calculated, and aren't given as values. The non-polar structure that was found is so distant that, without a firm path to it, it says little of the polar well.", "No polarisation or barrier is given. The reference is a non-polar structure halfway to the reversed crystal, but it has no gap, or one under 0.15 eV, in r²SCAN (whose gaps are usually too narrow). Each atom is taken straight to a nearby place of its kind in the reversed copy, so routes on which a group turns far, and most on which layers slide, aren't tried.", "Relaxed with its symmetry held, the reference has space group P-1, and came out 631 meV per atom above the crystal.", "With its own axes and origin, it has a = 4.342 Å, b = 5.238 Å, c = 10.287 Å, alpha = 76.55°, beta = 88.59° and gamma = 71.97°, with Hf at 1a (0, 0, 0), Hf at 1f (0.5, 0, 0.5), Hf at 2i (0.0569, 0.8053, 0.3411), Hf at 2i (0.3558, 0.4193, 0.8438), O at 1e (0.5, 0.5, 0), O at 1g (0, 0.5, 0.5), O at 2i (0.0935, 0.8241, 0.8148), O at 2i (0.1005, 0.65, 0.1677), N at 1b (0, 0, 0.5), N at 1d (0.5, 0, 0) and N at 2i (0.4713, 0.1833, 0.6689).", "The reference lies so high that it says little of how firmly the crystal is polar, and no depth is given for the polar well.", "The search found only far references, which take a large shear, or a shift of over 1.2 Å for some atom or 0.56 Å as a root mean square. A real crystal may well not switch by so long a route.", "The remaining notes are on the crystal's structure and ground state.", "The crystal lies 20 meV per atom above another structure of this formula, one from our own calculations in space group Cmc2_1."]}, "run_times": {"this_property": ["The learned potential PET-OMat, screening of polarisation-switching paths (16 atoms, 6 paths): 52 s on 4 vCPUs (AMD EPYC).", "r²SCAN relaxation, 2 runs (16 atoms): 25 s (48 k-points, 15 steps) and 36 s (196 k-points, 5 steps) on 16 vCPUs (Intel Xeon).", "r²SCAN single point (16 atoms, 432 k-points): 67 s on 16 vCPUs (Intel Xeon).", "Together these used 38 vCPU-minutes."]}}